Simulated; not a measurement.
{"formula": "La4Au2O9", "space_group": "Pbcn", "property": "band gap under pressure", "method": {"name": "r²SCAN, from cells of slightly less and more volume with the shape and atoms relaxed, at 0 K", "program": "dft", "known_error": "In our tests of r²SCAN on nine mostly stiff crystals without moments, the gap's dE/d ln V was on average 1.0 eV from the measured one and its dE/dP 7 meV per GPa, though a soft crystal's error per GPa can be many times that."}, "notes": ["The slopes leave out spin–orbit coupling, which can change them.", "The remaining notes are on the crystal's structure and ground state.", "In our tests on compounds of Rh, Ir, Pd, Pt or Au with oxygen or a halogen, the gap in r²SCAN was typically 30 to 50% narrower than HSE06's, which may itself be too wide."], "caution": "Some of these results are doubtful; see the notes after them.", "values": {"gap_slope_with_pressure_meV_per_GPa": 0.5, "gap_slope_with_log_volume_eV": -0.06, "least_direct_gap_slope_with_log_volume_eV": -0.13, "hydrostatic_bulk_modulus_GPa": 114}, "structure": {"cell": {"a": 12.121, "b": 6.342, "c": 12.123}, "sites": [["La", "8d", 0.0111, 0.243, 0.089], ["La", "8d", 0.1598, 0.1989, 0.7641], ["Au", "8d", 0.229, 0.4217, 0.511], ["O", "4c", 0, 0.0228, 0.25], ["O", "8d", 0.0799, 0.391, 0.5859], ["O", "8d", 0.1181, 0.0554, 0.9475], ["O", "8d", 0.1643, 0.4436, 0.356], ["O", "8d", 0.1991, 0.1189, 0.1566]], "relaxed_in": "r²SCAN", "starting_structure": "a measured one from the Crystallography Open Database"}, "ground_state": {"method": "r²SCAN", "program": "dft", "energy_above_hull_meV_per_atom": 7, "band_gap_eV": 2.43, "band_gap_with_spin_orbit_eV": 2.42, "magnetic_order": "none"}, "notes_on_the_results": {"notes": ["With 2% less and more volume (steps of 0.02 in ln V), and the shape and atoms relaxed, the pressure changes by +2.38 and −2.18 GPa, which is a bulk modulus of 114 GPa. Each 1% of volume changes a by 0.30%, b by 0.42% and c by 0.28%.", "The r²SCAN gap changes by +1 meV when squeezed and by −1 meV when stretched, so dE/d ln V is −0.06 eV and dE/dP is 0.5 meV per GPa.", "The least direct gap changes by +3 meV when squeezed and by −2 meV when stretched, so its dE/d ln V is −0.13 eV and its dE/dP is 1.2 meV per GPa.", "A slope of under 1 eV in the volume is within the method's error, so even its sign is unsure."]}, "run_times": {"this_property": ["r²SCAN relaxation in a fixed cell, 6 runs (60 atoms, 54 k-points): from 46 s (1 step) to 96 s (5 steps) on 16 vCPUs (AMD EPYC), summing to 7.0 min.", "r²SCAN single point with band energies, 3 runs (60 atoms, 12 k-points, bands at 20 k-points): 34 to 40 s each on 16 vCPUs (AMD EPYC), summing to 1.9 min.", "Together these used 2.4 vCPU-hours."]}}